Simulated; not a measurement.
{"formula": "LaMg2Ni2", "space_group": "C2/m", "property": "relaxed structure and formation energy", "method": {"name": "r²SCAN", "program": "dft", "known_error": "On alloys and other crystals with few anions or none in our tests, it missed measured formation enthalpies by 0.05 eV per atom and volumes by 1.5% on average. Its competing phases and elements may have used one too. Put on one zero, their energies agreed within 0.13 meV per atom in nine of ten, but about one magnetic run in fifty ended in another state."}, "notes": ["A learned potential took the relaxation's first steps, and DFT finished it. No distortion of lower symmetry was looked for, except any that an order of spins or orbitals brings, so the crystal may be unstable against one.", "The hull is built from a list of measured and predicted phases of these elements, in the same method. Most of those were relaxed by a learned potential and then loosely by DFT, which in a few left the potential's cell as it was.", "In our tests the cohesive energies of 22 transition metals missed by 0.4 eV per atom on average, and a compound carries its elements' errors in proportion.", "The states at the Fermi level are averaged over about 0.1 eV.", "The formation energy is relative to double hcp La, hcp Mg and ferromagnetic fcc Ni.", "Our list of phases has no other structure of this formula, so none was compared."], "values": {"formation_energy_eV_per_atom": -0.203, "energy_above_hull_meV_per_atom": 13, "cohesive_energy_eV_per_atom": 3.53, "band_gap_eV": 0.0, "states_at_fermi_level_per_eV_per_atom": 0.59, "unenhanced_sommerfeld_coefficient_mJ_per_K2_per_mol_of_atoms": 1.38, "density_g_per_cm3": 4.97, "volume_Å3_per_atom": 20.38, "magnetic_order": "none", "dimensions_of_bonding": 3, "is_polar": false, "nearest_neighbours_Å": {"Ni–Ni": 2.38, "Mg–Ni": 2.67, "La–Ni": 2.93}, "neighbours": {"La": "6 Ni (4 at 2.93 and 2 at 3.01 Å), 10 Mg (4 at 3.62, 2 at 3.63 and 4 at 3.66 Å) and 2 La at 3.93 Å", "Mg": "4 Ni (1 at 2.67, 2 at 2.68 and 1 at 2.73 Å), 3 Mg (2 at 2.95 and 1 at 3.14 Å) and 5 La (2 at 3.62, 1 at 3.63 and 2 at 3.66 Å)", "Ni": "2 Ni at 2.38 Å (111° apart), 4 Mg (1 at 2.67, 2 at 2.68 and 1 at 2.73 Å) and 3 La (2 at 2.93 and 1 at 3.01 Å)"}, "lowest_mixture_of_other_formulas": [{"formula": "LaMg2Ni3", "space_group": "P6/mmm", "share_of_atoms": 0.6, "formation_energy_eV_per_atom": -0.221, "structure_is_by_analogy": true}, {"formula": "LaMg2Ni", "space_group": "Cmcm", "share_of_atoms": 0.4, "formation_energy_eV_per_atom": -0.208, "structure_is_from": "the Materials Project"}], "energy_above_that_mixture_meV_per_atom": 13}, "structure": {"cell": {"a": 10.151, "b": 3.932, "c": 5.261, "beta": 103.89}, "sites": [["La", "2a", 0, 0, 0], ["Mg", "4i", 0.3405, 0, 0.4202], ["Ni", "4i", 0.2793, 0, 0.8978]], "relaxed_in": "r²SCAN", "before_relaxation": {"source": "a calculated one from the Alexandria database", "space_group": "C2/m", "cell": {"a": 10.134, "b": 3.99, "c": 5.258, "beta": 104.06}, "sites": [["La", "2a", 0, 0, 0], ["Mg", "4i", 0.3415, 0, 0.4204], ["Ni", "4i", 0.28, 0, 0.8951]]}}, "notes_on_the_results": {"notes": ["The relaxed crystal is itself among the listed phases, one from Alexandria.", "No lower state came from starting with parallel or opposed spins."]}, "run_times": {"relaxation_and_ground_state": ["The learned potential PET-OMat, first guess at the structure, which DFT may not use (5 atoms): 7 s on 4 vCPUs (Intel Xeon).", "r²SCAN single point, 9 runs (5 atoms): from 9 s (360 k-points, light settings) to 23 s (360 k-points, spin-polarised, light settings) on 4 vCPUs (AMD EPYC), summing to 2.2 min.", "r²SCAN single point, 4 runs (10 atoms, spin-polarised, light settings): from 9 s to 14 s (both of those: 180 k-points) on 16 vCPUs (AMD EPYC), summing to 44 s.", "r²SCAN relaxation (5 atoms, 360 k-points, 5 steps): 7 s on 16 vCPUs (AMD EPYC).", "r²SCAN single point with band energies (5 atoms, 480 k-points, bands at 660 k-points): 15 s on 16 vCPUs (AMD EPYC).", "Together these used 27 vCPU-minutes."]}}